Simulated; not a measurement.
{"formula": "Ca3GaSb3", "space_group": "Cmce", "property": "effective masses", "method": {"name": "r²SCAN+rVV10 without spin–orbit coupling or phonons, as the bare bands' conductivity masses, averaged over each edge's carriers at 300 K", "program": "The DFT code and BoltzTraP2 26.3.1"}, "notes": ["A carrier's mass is the harmonic mean over directions.", "The distance to the next band is the least at one k-point, among the states within 0.1 eV of the edge.", "Spin–orbit coupling on its heavy atoms can change the masses markedly.", "The remaining notes are on the crystal's structure and ground state.", "The ground state's band edges weren't searched for again with spin–orbit coupling, so its gap with that may be too wide. The ground state's two gaps alone don't show whether spin–orbit coupling has inverted the bands."], "caution": "Some of these results are doubtful; see the notes after them.", "values": {"electron_mass_mₑ": 0.41, "electron_masses_by_direction_mₑ": {"along b": 0.33, "along c": 0.35, "along a": 0.67}, "electron_density_of_states_mass_mₑ": 0.4, "effective_density_of_conduction_states_at_300_K_per_cm3": 6.4e+18, "conduction_bottom_at": "Γ", "distance_to_the_next_conduction_band_eV": 0.32, "hole_mass_mₑ": 0.41, "hole_masses_by_direction_mₑ": {"along c": 0.35, "along b": 0.38, "along a": 0.59}, "hole_density_of_states_mass_mₑ": 0.53, "effective_density_of_valence_states_at_300_K_per_cm3": 9.6e+18, "valence_top_at": "Γ", "distance_to_the_next_valence_band_eV": 0.0}, "structure": {"cell": {"a": 19.728, "b": 6.582, "c": 12.894}, "sites": [["Ca", "8f", 0, 0.1981, 0.1411], ["Ca", "16g", 0.1768, 0.2056, 0.8733], ["Ga", "8d", 0.4111, 0, 0], ["Sb", "8f", 0, 0.2179, 0.3859], ["Sb", "16g", 0.1626, 0.2263, 0.6274]], "relaxed_in": "r²SCAN+rVV10", "starting_structure": "a calculated one from the Alexandria database"}, "ground_state": {"method": "r²SCAN+rVV10", "program": "dft", "energy_above_hull_meV_per_atom": 16, "magnetic_order": "none"}, "notes_on_the_results": {"notes": ["Spin–orbit coupling may invert these bands, which would make these masses false.", "The remaining notes are on the crystal's structure and ground state.", "Another structure of this formula, one built by analogy with a form of Ca₃AlSb₃, in space group Pnma, lies 14 meV per atom below the crystal.", "In r²SCAN+rVV10, a gap as narrow as this crystal's is often half the real one, or less."], "on_the_method": {"known_error": "Spin–orbit coupling takes much of this crystal's gap, so these masses can be far off, which our tests don't cover."}}, "run_times": {"this_property": ["r²SCAN+rVV10 single point with band energies, 6 runs (28 atoms, 45 k-points): from 53 s (bands at 23 k-points) to 5.4 min (bands at 320 k-points) on 16 vCPUs (Intel Xeon), summing to 19 min.", "BoltzTraP2, band interpolation and Boltzmann transport (28 atoms, 6 bands, 314 irreducible k-points): 8 s on 4 vCPUs (AMD EPYC).", "Together these used 5.0 vCPU-hours."]}}